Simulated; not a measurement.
{"material": "Hf0.5Zr0.5O2 with Tb on 12.5% of the cation sites and compensating vacancies on 3.12% of the O sites, stress-free", "wanted": "its permittivity, stiffness and piezoelectric constants", "series": ["Hf0.5Zr0.5O2 with 4 X on cation sites and 2 anion vacancies, in a cell of 32 formula units, stress-free: the element X changes", "Hf0.5Zr0.5O2 with 2n Tb on cation sites and n anion vacancies, in a cell of 32 formula units, stress-free: the number n changes", "Fluorite oxides with 4 Tb on cation sites and 2 anion vacancies, in a cell of 32 formula units, stress-free: the host changes"], "method": "Plane-wave PAW DFT in our DFT code, at 0 K, in a neutral periodic cell of 32 formula units, Hf14Zr14Tb4O62, with a smooth cutoff centred at 570 eV (510 in HSE06). Structures were searched with the learned potential PET-MAD, and relaxed on the forces of r²SCAN+rVV10. The cations are in one fixed quasi-random arrangement. Vacancies and guest anions are on the lowest sites that a search of each stress-free phase found. The search for the tetragonal phase leans against forms in which Hf and Zr lose their eighth bond, so such a form can lie lower. The cell's edges are relaxed and its angles held, but for the monoclinic one. The 4f shell of Tb is held in the core. Values in r²SCAN, PBEsol, LDA and HSE06 are each relaxed again in that functional, on its own lattice. Gaps are between the last filled and the first empty level on four k-points that include Γ, after a search for lower electronic states. Optical permittivities and Born charges are by perturbation theory, on k-points that our DFT code refines. The ions' harmonic response, the stiffness and the Berry phases are by finite differences on the k-point (¼, ¼, ¼), and in HSE06 on those four points.", "definitions": "Permittivities are relative and at fixed strain, stiffnesses are at fixed field, and piezoelectric constants are the proper ones. All are those of one domain, with no part from moving walls, hopping defects or a change of phase. Axes 1, 2 and 3 are x, y and z, which lie along or near each cell's a, b and c. In the polar phase a is the long axis, and c points along the polarisation as counted from the fluorite structure. The tetragonal phase has a cell like the fluorite's, and its fourfold axis is that of its largest shift, which is usually a. d33f is along c, with the plane across it clamped. A mean is a third of the trace. The effective polar frequency is that at which one vibration with all the Born charges' strength would give the ions' part of the permittivity. The shifts are means along axis 3, for a field or a strain along it, and linearity is tested only there. Coordinations are Hoppe's effective ones.", "known_errors": ["Mean errors of r²SCAN+rVV10 against measurements at room temperature, with marks that were set beforehand: monoclinic and polar fluorites' static permittivity, 17% on 4 values (mark 25%); bulk yttria-stabilised zirconia's static permittivity, 21% on 4 values (mark 20%) and 44% on 1 change with doping, which misses; doped tetragonal and cubic films' static permittivity, 41% on 6 values (mark 25%), which misses; yttria-stabilised zirconia's optical permittivity, 9% on 1 value (mark 10%).", "For HfO2 and its alloys alone, the sizes were off by these amounts: static permittivity −31 to +145% (8 values).", "For ZrO2 and its alloys alone, the sizes were off by these amounts: static permittivity −11 to +27% (6 values); optical permittivity +9% (1 value).", "Laboratories differ by up to about half on these permittivities. Stiffnesses, piezoelectric constants, strained films and uncompensated vacancies weren't checked against measurements.", "Against denser k-meshes, in one or two doped cells, the semilocal permittivities, stiffnesses and e33 moved by 0.2% at most, and the shears' e by under 2%, but the one k-point splits tetragonal HfO2's two equal principal values by up to 6%.", "In 16 polar cells VASP, along our DFT code's patterns of shifts, differed on average by 2.9% in the ions' part of ε33, 3.7% in e33 and 0.6% in C33.", "In 3 doped hafnias, the standard deviation between two or three quasi-random arrangements was 0 to 2% in the monoclinic phase's mean static permittivity, 1 to 5% in the polar one's, 18 to 39% in the tetragonal one's and 7 to 43% in e33.", "In 5 doped zirconias, the standard deviation between two or three quasi-random arrangements was 0 to 1% in the monoclinic phase's mean static permittivity, 1 to 10% in the polar one's, 2 to 7% in the tetragonal one's and 3 to 32% in e33."], "doubts": ["Some of these results are doubtful; see the notes after them."], "phases": {"polar orthorhombic (Pca2₁)": {"mean_static_permittivity": {"r²SCAN+rVV10": 24.2, "r²SCAN": 24.8, "PBEsol": 25.8, "LDA": 24.8, "HSE06": 24.1}, "static_permittivity_11_22_33": {"r²SCAN+rVV10": [20.6, 24.2, 27.8], "r²SCAN": [21.0, 25.0, 28.4], "PBEsol": [21.9, 26.1, 29.4], "LDA": [21.0, 25.0, 28.3], "HSE06": [20.3, 24.1, 28.0]}, "mean_optical_permittivity": {"r²SCAN+rVV10": 4.75, "r²SCAN": 4.73, "PBEsol": 5.16, "LDA": 5.17, "HSE06": 4.42}, "e33_C_per_m2": {"r²SCAN+rVV10": -0.8, "r²SCAN": -0.62, "PBEsol": -0.68, "LDA": -0.87, "HSE06": -0.54}, "e31_C_per_m2": {"r²SCAN+rVV10": -0.06, "r²SCAN": -0.31, "PBEsol": 0.09, "LDA": 0.37, "HSE06": -0.33}, "e32_C_per_m2": {"r²SCAN+rVV10": -1.17, "r²SCAN": -1.12, "PBEsol": -1.04, "LDA": -1.08, "HSE06": -1.03}, "e15_C_per_m2": {"r²SCAN+rVV10": 0.22, "r²SCAN": 0.16, "PBEsol": 0.24, "LDA": 0.29, "HSE06": 0.14}, "e24_C_per_m2": {"r²SCAN+rVV10": 0.74, "r²SCAN": 0.71, "PBEsol": 0.77, "LDA": 0.91, "HSE06": 0.64}, "d33_pm_per_V": {"r²SCAN+rVV10": -1.4, "r²SCAN": -0.7, "PBEsol": -1.3, "LDA": -2.1, "HSE06": -0.5}, "d31_pm_per_V": {"r²SCAN+rVV10": 2.3, "r²SCAN": 1.2, "PBEsol": 2.9, "LDA": 3.7, "HSE06": 0.9}, "d32_pm_per_V": {"r²SCAN+rVV10": -3.5, "r²SCAN": -3.2, "PBEsol": -3.5, "LDA": -3.6, "HSE06": -2.8}, "d15_pm_per_V": {"r²SCAN+rVV10": 3.9, "r²SCAN": 3.0, "PBEsol": 4.6, "LDA": 4.7, "HSE06": 2.8}, "d24_pm_per_V": {"r²SCAN+rVV10": 10.1, "r²SCAN": 9.7, "PBEsol": 11.3, "LDA": 13.7, "HSE06": 8.6}, "d33f_pm_per_V": {"r²SCAN+rVV10": -1.95, "r²SCAN": -1.47, "PBEsol": -1.67, "LDA": -2.14, "HSE06": -1.2}, "C11_C22_C33_GPa": {"r²SCAN+rVV10": [334, 378, 381], "r²SCAN": [318, 374, 378], "PBEsol": [318, 364, 367], "LDA": [352, 389, 390], "HSE06": [310, 381, 384]}, "C23_C13_C12_GPa": {"r²SCAN+rVV10": [133, 118, 147], "r²SCAN": [130, 108, 137], "PBEsol": [130, 114, 141], "LDA": [142, 134, 160], "HSE06": [130, 101, 132]}, "C44_C55_C66_GPa": {"r²SCAN+rVV10": [74, 62, 99], "r²SCAN": [74, 57, 96], "PBEsol": [69, 57, 93], "LDA": [70, 68, 97], "HSE06": [76, 56, 96]}, "Hill_bulk_and_shear_moduli_GPa": {"r²SCAN+rVV10": [209, 90], "r²SCAN": [200, 88], "PBEsol": [201, 85], "LDA": [222, 90], "HSE06": [197, 89]}, "gap_eV": {"r²SCAN+rVV10": 4.15, "r²SCAN": 4.2, "PBEsol": 3.73, "LDA": 3.72, "HSE06": 5.33}, "lattice_constants_A": {"r²SCAN+rVV10": [5.263, 5.084, 5.133], "r²SCAN": [5.281, 5.095, 5.146], "PBEsol": [5.253, 5.078, 5.124], "LDA": [5.202, 5.041, 5.083], "HSE06": [5.273, 5.091, 5.14]}, "what_explains_them_in_r²SCAN+rVV10": {"volume_per_cation_site_A3": 34.33, "density_g_per_cm3": 8.167, "by_element": {"Tb": {"coordination": 6.8, "bond_A": 2.308, "bader_charge_e": 2.2, "mean_born_charge_e": 3.99, "shift_against_O_pm_per_MV_per_cm": 1.17, "shift_against_O_pm_per_percent_of_strain": -1.24}, "Hf": {"coordination": 6.5, "bond_A": 2.122, "bader_charge_e": 2.72, "mean_born_charge_e": 5.17, "shift_against_O_pm_per_MV_per_cm": 1.03, "shift_against_O_pm_per_percent_of_strain": -0.67}, "Zr": {"coordination": 6.6, "bond_A": 2.143, "bader_charge_e": 2.68, "mean_born_charge_e": 5.28, "shift_against_O_pm_per_MV_per_cm": 1.01, "shift_against_O_pm_per_percent_of_strain": -0.61}, "O": {"coordination": 3.3, "bond_A": 2.145, "bader_charge_e": -1.36, "mean_born_charge_e": -2.62}}, "largest_shear_stress_that_the_held_shape_leaves_GPa": 0.8, "anions'_mean_polar_shift_A": 0.238, "vacancies'_and_guest_anions'_sites": [{"what": "anion vacancy", "bonded_sites": ["Hf", "Tb", "Zr"], "nearest_dopant_A": 2.0, "nearest_vacancy_A": 5.8}, {"what": "anion vacancy", "bonded_sites": ["Hf", "Hf", "Zr"], "nearest_dopant_A": 3.5, "nearest_vacancy_A": 5.8}], "effective_polar_frequency_per_cm": 286, "ions'_part_of_the_permittivity_33": {"linear": 23.1, "between fields of ±1 MV/cm": 23.2}, "with_the_ions_clamped": {"e33_C_per_m2": 0.5, "C33_GPa": 421}, "ions'_part_of_e33_C_per_m2": {"linear": -1.3, "between strains of ±0.5%": -1.31}}}, "tetragonal (P4₂/nmc)": {"mean_static_permittivity": {"r²SCAN+rVV10": 29.8, "r²SCAN": 33.5, "PBEsol": 32.0, "LDA": 28.2, "HSE06": 30.2}, "static_permittivity's_principal_values": {"r²SCAN+rVV10": [25.2, 30.9, 33.3], "r²SCAN": [26.1, 33.5, 40.8], "PBEsol": [27.0, 33.4, 35.7], "LDA": [25.4, 28.9, 30.2], "HSE06": [25.5, 30.7, 34.4]}, "mean_optical_permittivity": {"r²SCAN+rVV10": 4.83, "r²SCAN": 4.81, "PBEsol": 5.25, "LDA": 5.25, "HSE06": 4.49}, "Hill_bulk_and_shear_moduli_GPa": {"r²SCAN+rVV10": [219, 82]}, "gap_eV": {"r²SCAN+rVV10": 4.44, "r²SCAN": 4.45, "PBEsol": 3.93, "LDA": 3.93, "HSE06": 5.64}, "lattice_constants_A": {"r²SCAN+rVV10": [5.122, 5.131, 5.136], "r²SCAN": [5.132, 5.145, 5.152], "PBEsol": [5.111, 5.121, 5.127], "LDA": [5.07, 5.078, 5.08], "HSE06": [5.126, 5.138, 5.14]}, "share_of_Hf_and_Zr_with_eight_bonds_of_those_that_vacancies_allow": {"r²SCAN+rVV10": 0.62, "r²SCAN": 0.62, "PBEsol": 0.62, "LDA": 0.62, "HSE06": 0.62}, "note": "In r²SCAN+rVV10 it's nearer to the cubic phase than to the tetragonal one.", "what_explains_them_in_r²SCAN+rVV10": {"volume_per_cation_site_A3": 33.74, "density_g_per_cm3": 8.31, "by_element": {"Tb": {"coordination": 7.5, "bond_A": 2.337, "bader_charge_e": 2.22, "mean_born_charge_e": 4.04, "shift_against_O_pm_per_MV_per_cm": 0.69}, "Hf": {"coordination": 6.7, "bond_A": 2.133, "bader_charge_e": 2.73, "mean_born_charge_e": 5.24, "shift_against_O_pm_per_MV_per_cm": 0.86}, "Zr": {"coordination": 7.0, "bond_A": 2.168, "bader_charge_e": 2.7, "mean_born_charge_e": 5.35, "shift_against_O_pm_per_MV_per_cm": 0.81}, "O": {"coordination": 3.5, "bond_A": 2.168, "bader_charge_e": -1.37, "mean_born_charge_e": -2.65}}, "largest_shear_stress_that_the_held_shape_leaves_GPa": 0.8, "anions'_mean_tetragonal_shift_along_a_b_c_A": [0.09, 0.08, 0.1], "vacancies'_and_guest_anions'_sites": [{"what": "anion vacancy", "bonded_sites": ["Hf", "Hf", "Zr", "Zr"], "nearest_dopant_A": 4.2, "nearest_vacancy_A": 5.7}, {"what": "anion vacancy", "bonded_sites": ["Hf", "Hf", "Tb", "Zr"], "nearest_dopant_A": 2.2, "nearest_vacancy_A": 5.7}], "effective_polar_frequency_per_cm": 254, "ions'_part_of_the_permittivity_33": {"linear": 21.2, "between fields of ±1 MV/cm": 21.3}}}, "monoclinic (P2₁/c)": {"mean_static_permittivity": {"r²SCAN+rVV10": 18.3, "r²SCAN": 18.8, "PBEsol": 19.2, "LDA": 18.2, "HSE06": 18.1}, "static_permittivity's_principal_values": {"r²SCAN+rVV10": [15.7, 18.8, 20.4], "r²SCAN": [16.2, 19.3, 20.9], "PBEsol": [16.5, 19.7, 21.5], "LDA": [15.6, 18.6, 20.3], "HSE06": [15.8, 18.4, 20.0]}, "mean_optical_permittivity": {"r²SCAN+rVV10": 4.61, "r²SCAN": 4.58, "PBEsol": 4.98, "LDA": 5.0, "HSE06": 4.28}, "Hill_bulk_and_shear_moduli_GPa": {"r²SCAN+rVV10": [184, 88]}, "gap_eV": {"r²SCAN+rVV10": 4.08, "r²SCAN": 4.12, "PBEsol": 3.62, "LDA": 3.59, "HSE06": 5.24}, "lattice_constants_A": {"r²SCAN+rVV10": [5.313, 5.162, 5.227], "r²SCAN": [5.34, 5.182, 5.231], "PBEsol": [5.314, 5.163, 5.217], "LDA": [5.263, 5.12, 5.178], "HSE06": [5.34, 5.187, 5.219]}, "what_explains_them_in_r²SCAN+rVV10": {"angles_deg": [90.0, 90.0, 98.8], "volume_per_cation_site_A3": 35.41, "density_g_per_cm3": 7.918, "by_element": {"Tb": {"coordination": 6.6, "bond_A": 2.298, "bader_charge_e": 2.2, "mean_born_charge_e": 3.97, "shift_against_O_pm_per_MV_per_cm": 0.55}, "Hf": {"coordination": 6.5, "bond_A": 2.12, "bader_charge_e": 2.71, "mean_born_charge_e": 5.12, "shift_against_O_pm_per_MV_per_cm": 0.55}, "Zr": {"coordination": 6.5, "bond_A": 2.137, "bader_charge_e": 2.68, "mean_born_charge_e": 5.19, "shift_against_O_pm_per_MV_per_cm": 0.56}, "O": {"coordination": 3.4, "bond_A": 2.142, "bader_charge_e": -1.36, "mean_born_charge_e": -2.58}}, "largest_shear_stress_that_the_held_shape_leaves_GPa": 0.5, "vacancies'_and_guest_anions'_sites": [{"what": "anion vacancy", "bonded_sites": ["Hf", "Tb", "Zr"], "nearest_dopant_A": 2.1, "nearest_vacancy_A": 5.5}, {"what": "anion vacancy", "bonded_sites": ["Hf", "Hf", "Zr"], "nearest_dopant_A": 3.6, "nearest_vacancy_A": 5.5}], "effective_polar_frequency_per_cm": 335, "ions'_part_of_the_permittivity_33": {"linear": 14.2, "between fields of ±1 MV/cm": 14.2}}}}, "changes": {"from": "Hf0.5Zr0.5O2, stress-free", "the polar phase's mean static permittivity": {"r²SCAN+rVV10": 1.3, "r²SCAN": 1.2, "PBEsol": 1.6, "LDA": 2.1, "HSE06": 1.4, "methods_agree_on_the_sign": "yes"}, "the polar phase's e33, in C/m²": {"r²SCAN+rVV10": 0.72, "r²SCAN": 0.75, "PBEsol": 0.76, "LDA": 0.74, "HSE06": 0.81, "methods_agree_on_the_sign": "yes"}, "the polar phase's d33 with its plane clamped, in pm/V": {"r²SCAN+rVV10": 1.93, "r²SCAN": 2.01, "PBEsol": 2.15, "LDA": 2.02, "HSE06": 2.12, "methods_agree_on_the_sign": "yes"}, "the tetragonal phase's mean static permittivity": {"r²SCAN+rVV10": -30.4, "r²SCAN": -43.8, "PBEsol": -31.4, "LDA": -18.0, "HSE06": -32.7, "methods_agree_on_the_sign": "yes"}, "the monoclinic phase's mean static permittivity": {"r²SCAN+rVV10": -0.2, "r²SCAN": 0.0, "PBEsol": -0.2, "LDA": -0.3, "HSE06": 0.0, "methods_agree_on_the_sign": "too close to tell"}}, "r²SCAN+rVV10_structure_of_the_polar_phase": {"cell_A": [[10.526, 0.0, 0.0], [0.0, 10.168, 0.0], [0.0, 0.0, 10.265]], "fractional_positions": {"Tb": "0.9860 0.9964 0.0014; 0.7618 0.4829 0.7307; 0.5005 0.4901 0.4987; 0.5127 0.2544 0.2481", "Hf": "0.9835 0.9897 0.5069; 0.0185 0.7580 0.2498; 0.9919 0.4944 0.4940; 0.0170 0.2584 0.7515; 0.7353 0.7564 0.5020; 0.7607 0.2518 0.4843; 0.4958 0.7654 0.7440; 0.5109 0.7526 0.2424; 0.4822 0.4937 0.0063; 0.5083 0.2625 0.7670; 0.2605 0.9904 0.2480; 0.2327 0.7576 0.9989; 0.2299 0.7561 0.5026; 0.2316 0.2648 0.0058", "Zr": "0.0152 0.7559 0.7539; 0.9818 0.4932 0.9981; 0.0197 0.2607 0.2507; 0.7641 0.9899 0.7508; 0.7626 0.9910 0.2625; 0.7402 0.7693 0.0179; 0.7674 0.4918 0.2497; 0.7354 0.2604 0.9993; 0.4808 0.9926 0.9986; 0.4792 0.9792 0.4814; 0.2599 0.9966 0.7492; 0.2689 0.4926 0.7505; 0.2657 0.4917 0.2524; 0.2389 0.2601 0.5036", "O": "0.8568 0.8517 0.8767; 0.8812 0.8495 0.6273; 0.8653 0.8580 0.3826; 0.8761 0.8540 0.1392; 0.9212 0.5979 0.8240; 0.8261 0.5869 0.5453; 0.9371 0.5916 0.3127; 0.8140 0.5943 0.0665; 0.8709 0.3465 0.8733; 0.8972 0.3533 0.6150; 0.8782 0.3604 0.3692; 0.8850 0.3619 0.1231; 0.9274 0.0928 0.8118; 0.8179 0.0866 0.5799; 0.9190 0.1050 0.3438; 0.8102 0.1057 0.1005; 0.6123 0.8602 0.8732; 0.6239 0.9038 0.6196; 0.6116 0.8706 0.3736; 0.6310 0.9017 0.1283; 0.6085 0.6448 0.6312; 0.6755 0.6486 0.3341; 0.5729 0.6600 0.0718; 0.6096 0.3974 0.8734; 0.6337 0.3238 0.6181; 0.6425 0.3824 0.3712; 0.6359 0.3989 0.1175; 0.6743 0.1487 0.8241; 0.6562 0.1214 0.3756; 0.5658 0.1592 0.0546; 0.3579 0.8606 0.8715; 0.3777 0.8589 0.6188; 0.3619 0.8475 0.3738; 0.3834 0.8557 0.1221; 0.4398 0.5986 0.8333; 0.3290 0.6068 0.5866; 0.4317 0.5898 0.3111; 0.3185 0.5968 0.0730; 0.3660 0.3599 0.8798; 0.3859 0.3540 0.6357; 0.3626 0.3575 0.3794; 0.3746 0.3625 0.1219; 0.4313 0.0879 0.8198; 0.3439 0.1020 0.5738; 0.4241 0.0723 0.3172; 0.3166 0.0928 0.0727; 0.1183 0.8880 0.8686; 0.1333 0.8942 0.6218; 0.1113 0.8960 0.3750; 0.1385 0.8853 0.1280; 0.1804 0.6531 0.8264; 0.0712 0.6565 0.5765; 0.1801 0.6574 0.3298; 0.0646 0.6624 0.0706; 0.1162 0.3930 0.8755; 0.1394 0.3956 0.6249; 0.1203 0.3924 0.3752; 0.1317 0.4027 0.1258; 0.1807 0.1584 0.8301; 0.0781 0.1512 0.5803; 0.1805 0.1548 0.3271; 0.0748 0.1698 0.0830"}}, "notes_on_the_results": {"doubts": ["The methods disagree widely on the polar phase's e33, in C/m²: from -0.87 to -0.54.", "In every method the tetragonal cell has distorted with the cell's own period, and only 62% of the Hf and Zr that could have eight bonds keep them. That can halve its permittivity."]}, "run_times": ["one phase's search with PET-MAD, and its r²SCAN+rVV10 relaxations in our DFT code, 6 runs (94 atoms): 787 to 3,630 s each on 8 vCPUs (AMD EPYC, Intel Xeon).", "r²SCAN+rVV10 relaxations and responses to fields and strains, for 3 phases, in our DFT code (94 atoms): 3,216 s on 16 vCPUs (AMD EPYC).", "the phases relaxed again in r²SCAN, in our DFT code, with steps from PET-MAD (94 atoms): 341 s on 8 vCPUs (Intel Xeon).", "r²SCAN relaxations and responses to fields and strains, for 3 phases, in our DFT code (94 atoms): 2,135 s on 16 vCPUs (AMD EPYC).", "the phases relaxed again in PBEsol, in our DFT code, with steps from PET-MAD (94 atoms): 136 s on 8 vCPUs (AMD EPYC).", "PBEsol relaxations and responses to fields and strains, for 3 phases, in our DFT code (94 atoms): 2,000 s on 16 vCPUs (Intel Xeon).", "the phases relaxed again in LDA, in our DFT code, with steps from PET-MAD (94 atoms): 268 s on 8 vCPUs (Intel Xeon).", "LDA relaxations and responses to fields and strains, for 3 phases, in our DFT code (94 atoms): 1,887 s on 16 vCPUs (Intel Xeon).", "HSE06 relaxations and responses to fields and strains, for 3 phases, in our DFT code (94 atoms): 479 s on one H100."]}